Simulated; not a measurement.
{"formula": "AgCoO2", "space_group": "P6_3/mmc", "property": "self-trapping of a carrier as a small polaron", "of": {"carrier": "electron"}, "method": {"name": "r²SCAN supercell at one k-point, searched from several distortions in PBEsol, with the carrier's self-interaction avoided by taking its energy from an orbital of the distorted, neutral cell and its forces from a run with a twentieth of it, and corrected for the cell's size", "program": "VASP 6.6.1, with our DFT code for the permittivities, and pydefect 0.10.1 for the correction", "known_error": "In 34 cases in oxides and halides, of which only three were free holes, it agreed with measurement on whether a carrier traps itself."}, "notes": ["The remaining notes are on the crystal's structure and ground state.", "r²SCAN puts Cu's and Ag's filled d levels too high, so such a compound's gap is typically 0.8 to 1.5 eV too narrow, and can close."], "values": {"trapping_energy_eV": null}, "structure": {"cell": {"a": 2.859, "c": 24.565}, "sites": [["Ag", "2a", 0, 0, 0], ["Ag", "2c", "1/3", "2/3", 0.25], ["Co", "4f", "1/3", "2/3", 0.625], ["O", "4e", 0, 0, 0.0861], ["O", "4f", "1/3", "2/3", 0.1639]], "relaxed_in": "r²SCAN", "starting_structure": "a calculated one from the Materials Project"}, "ground_state": {"method": "r²SCAN", "program": "our DFT code", "energy_above_hull_meV_per_atom": 0, "magnetic_order": "none"}, "notes_on_the_results": {"notes": ["The supercell has 144 atoms, and its images lie 8.6 Å apart. In that cell, at one mean-value k-point, away from Γ, VASP relaxed four starting distortions with PBEsol, in which none gave a state that counts as trapped, and then the likeliest of them with r²SCAN. In r²SCAN, at that k-point, the undistorted cell's lowest empty orbital is 62% on Co, 20% on Ag and 17% on O, counting only what lies within spheres about the atoms, which would miss much of it if it is s-like. The electron's level is the energy of the lowest empty orbital of the distorted, neutral cell.", "Self-trapping energy: not settled, since an electron can make low-spin Co high-spin, which this method can't follow. In LiCoO₂, it binds one by only 0.3 eV, where HSE06 gives 1.35 (Hoang and Johannes, 2014).", "No starting structure that finished left the electron localised."]}, "run_times": {"this_property": ["Our DFT code, r²SCAN single point (16 atoms, 64 k-points): 5 s on 4 vCPUs (AMD EPYC).", "Our DFT code, r²SCAN DFPT Γ-point phonons, permittivity and Born charges with their ground state (16 atoms, 242 k-points, further k-points of its own for the field's response): 3.3 min on 16 vCPUs (Intel Xeon).", "pydefect, finite-size charge corrections: 8 s on 4 vCPUs (AMD EPYC)."]}}